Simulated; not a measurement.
{"formula": "SrIrCu", "space_group": "Imma", "property": "Mössbauer parameters", "of": {"nucleus": "193Ir"}, "method": {"name": "r²SCAN", "program": "dft", "known_error": "These runs use the DFT code's usual PAW data, as the ground state did."}, "notes": ["The hyperfine field rests on the calculated magnetic order, leaves out its orbital and dipolar parts, which can be as large, and isn't given as a value. It has hardly been tested at this nucleus, and may be several times off.", "Spin–orbit coupling is left out, which can move the gradients at and beside Ir. In our tests it moved some heavy elements' by next to nothing, and Bi's in Bi₂Se₃ by over half.", "The gradients are those of the magnetic state, whose order, uneven filling of the orbitals or slight distortion can give a site a gradient or an asymmetry that the structure's symmetry forbids.", "The remaining notes are on the crystal's structure and ground state.", "The magnetic orders were compared without spin–orbit coupling, which is strong on Ir, and can change which is lowest."], "caution": "The crystal's structure or ground state is in some doubt; see the notes after the results.", "values": {"sites": {"Ir": {"isomer_shift_mm_per_s": 1.12, "quadrupole_splitting_mm_per_s": -2.85, "Vzz_1e21_V_per_m2": -18.5, "asymmetry": 0.02, "Vzz_axis": "at 28° to its shortest bond (to Ir)", "contact_hyperfine_field_T": null}}}, "structure": {"cell": {"a": 5.354, "b": 5.456, "c": 7.651}, "sites": [["Sr", "4e", 0, 0.25, 0.6193], ["Ir", "4c", 0.25, 0.25, 0.25], ["Cu", "4a", 0, 0, 0]], "relaxed_in": "r²SCAN", "starting_structure": "a calculated one from the Alexandria database"}, "ground_state": {"method": "r²SCAN", "program": "dft", "energy_above_hull_meV_per_atom": 54, "magnetic_order": "ferromagnetic"}, "notes_on_the_results": {"notes": ["The parameters are for atoms at rest. Velocities are for the γ ray of 73 keV. The splitting has the sign of eQVzz, for the ground level's tabulated quadrupole moment Q of +751 mb (Stone, IAEA, INDC(NDS)-0833, 2021).", "At Ir the calculation gives a contact hyperfine field of −15.0 T, counted as positive along the crystal's net spin moment.", "By Löwdin's projections in the DFT code, Ir's d orbitals hold 8.15 electrons, and dxy + dx²−y² − (dxz + dyz)/2 − dz² is +0.32, with z along the axis of Vzz. These counts move charge from anions to cations, so they compare only between sites with like neighbours, and to about 0.03 electron. A positive imbalance makes Vzz more positive, but uneven p orbitals, which aren't counted, often outweigh it.", "The isomer shift is against Ir metal, from the density at the nucleus by a straight line that is fitted to the measured shifts of 7 sites. So few sites make the known error itself unsure, and five of them are complex ions, which we calculated in salts of our own choice.", "The remaining notes are on the crystal's structure and ground state.", "DFT often gives a metal weak moments that the real one lacks, so this one's may not be real."]}, "run_times": {"this_property": ["r²SCAN single point with electric field gradients (6 atoms, 15×15×15 k-mesh, spin-polarised): 90 s on 16 vCPUs (Intel Xeon).", "r²SCAN single point with electric field gradients on a coarser k-mesh as a check (6 atoms, 12×12×12 k-mesh, spin-polarised): 95 s on 4 vCPUs (Intel Xeon).", "r²SCAN single point (6 atoms, 10×10×10 k-mesh, spin-polarised): 34 s on 16 vCPUs (AMD EPYC).", "Together these used 39 vCPU-minutes."]}}